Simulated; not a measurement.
{"fragment": "O", "formula": "O", "covered_by": "CO*, 4 in the cell, or 3.4 a nm²", "face": "CoSi(100)", "about": "Part of a network of reactions for the thermal atomic layer deposition of CoSi on itself. The slab was cut from the crystal at rev-vdW-DF2's lattice (a = 4.419 Å), and is 7.5 Å thick, with its lowest 50% of atoms held and Co and Si outermost. In rev-vdW-DF2 it had the lowest surface energy, by only 1 to 3%, of 29 endings of 6 low-index faces that aren't polar, each in its smallest cell, at chemical potentials midway between those of the film's equilibria with its two neighbouring solids. In rev-vdW-DF2's tests of this slab with Cl, CO and an adatom, a finer k-mesh than the energies' moved an energy of adsorption by up to 0.008 eV (0.5%), a wider cell (where the site was the same) by 0.005 eV (0.3%), and more held layers by 0.01 eV (0.7%), where the percentages are of those energies' mean size. The clean slab has no moment in rev-vdW-DF2, but r²SCAN+rVV10 has a magnetic state that is 20 meV an atom lower, which isn't used.", "method": "Plane-wave PAW DFT in our DFT code. rev-vdW-DF2 made the structures and vibrations, from starts that learned potentials proposed, and r²SCAN+rVV10, optB88-vdW and RPBE are single points on those structures. optB88-vdW is close kin to rev-vdW-DF2, so their agreement shows little. RPBE has no dispersion, so it binds large fragments too weakly, to the slab and to each other. A star marks what is adsorbed. Energies are electronic, with no zero-point energy unless they say so. PET-MAD ran with D3 dispersion. The slab is Co48Si48, with its lowest 48 atoms held, in a cell of 1.17 nm² by 22.5 Å, with a dipole correction. Its k-mesh is 2×2 shifted for structures and 3×3 for energies, which are extrapolated from a Gaussian smearing of 0.2 eV. Each energy had a search for lower electronic states. rev-vdW-DF2's also tested for a magnet, and the other methods have spin only where it found one. In a bond or a structure the slab's atoms are marked (s) and the layer's (l), and z is from the slab's highest atom under the layer alone. Atoms count as bonded within 1.22 times the sum of their covalent radii plus 0.1 Å, and hollows of different stacking aren't told apart. Wavenumbers are with the slab held still, so by the reduced mass the stretch of a bond to one of its atoms is too low, by up to about half where that atom is much the lighter. The layer is held still too, so the stretch of a heavy atom's bond to one of its light atoms can be several times too low. The layer's copies are spectators, and whatever the equation names is added to them. Every structure has that same count, which stay whole on the slab but are arranged anew, and its energy is taken against the layer alone, as its own search arranged it, which needn't be the lowest way. What is added can squeeze the spectators into the rest of a small cell, which can cost more than on a wide face at this coverage. Only a metal atom that is added, bare or in a complex, may bond to spectators, and not if one of its ligands is their like. Any other bond to one counts as another species, and so as another step. Whether such a layer would form, or last at a process's temperature, isn't tested here.", "the_layer_alone_in_rev-vdW-DF2": {"copies_by_their_bonds": {"C to 1 Co": 4}}, "known_errors": ["Against 9 binding energies of H, O and small molecules on Ru, Rh and Ir, derived from measurements, the mean absolute error was 0.33 eV (29% of the mean size) in rev-vdW-DF2, 0.49 (43%) in r²SCAN+rVV10, 0.33 (29%) in optB88-vdW and 0.29 (25%) in RPBE. In rev-vdW-DF2, all of them were too strong. RPBE's error is mostly that of NH₃ and two alkanes, which it binds too weakly or not at all. In rev-vdW-DF2, 7 differences between them of over 0.2 eV (0.61 on average) were 25% off, and 100% had the right sign. So rev-vdW-DF2 missed our pass mark (0.2 eV and 25%, with differences under 50% off and 85% right in sign). Trends between faces are barely tested. No measured case had a halogen, a precursor or a large ligand, or was on Mo or a compound.", "That check is of clean faces. Among spectators only two values were checked, water's binding among O on Ru and CO's barrier to burning among O on Rh (with 0.44 of a layer, against the measured 0.5), and the mean absolute error was 0.18 eV (20% of the mean size) in rev-vdW-DF2, 0.33 (37%) in r²SCAN+rVV10, 0.18 (21%) in optB88-vdW and 0.27 (30%) in RPBE. These are too few for a pass.", "A lower arrangement may exist. A fragment that is no step's reactant has seldom had such a start.", "Of 161 random states and tops on covered faces, a search twice as long from another seed found one lower by over 0.1 eV for 29 (18%), by 1.12 eV at most, and only a higher one for 25. It found one for 1 of the 2 that had none.", "In 14 random cases with no spin in the narrower cells, VASP's r²SCAN+rVV10 gave the saddles' heights over their two ends within 0.008 eV of this program's on average (1.0% of their mean size), and 0.04 eV at worst."], "search": "The learned potential PET-MAD relaxed 68 starts, and then 32 changes to the lowest. Some were set aside, as it bonded to a spectator (8 starts). Another learned potential relaxed the lowest again. DFT relaxed 5 of the proposed structures.", "reaction": "H2O(g) → O* + H2(g)", "its_energy_eV": {"covered": {"rev-vdW-DF2": -0.46, "r²SCAN+rVV10": -0.5, "optB88-vdW": -0.58, "RPBE": -0.18, "range": "0.40 eV, 93% of their mean size (0.12 eV without RPBE)", "signs": "agree"}, "clean": {"rev-vdW-DF2": -0.44, "r²SCAN+rVV10": -0.46, "optB88-vdW": -0.57, "RPBE": -0.04}}, "rise_from_the_clean_face_eV": {"rev-vdW-DF2": -0.02, "r²SCAN+rVV10": -0.04, "optB88-vdW": 0.0, "RPBE": -0.14, "range": "0.14 eV, of values near zero (0.04 eV without RPBE)", "signs": "too near zero to tell"}, "in_rev-vdW-DF2": {"bonded": "O to 1 Co and 1 Si", "bonded_on_the_clean_face": "O to 1 Co and 2 Si", "bonds_to_the_slab_Å": {"O1–Si(s)": [1.64], "O1–Co(s)": [1.88]}, "bader_charge_e": -1.31, "work_function_eV": {"the_layer_alone": 5.53, "with_it": 5.68}, "moment_of_the_cell_μB": 0.37, "wavenumbers_cm-1": "159 410 674", "to_the_nearest_spectators_Å": ["O1–C(l) 3.46", "O1–C(l) 3.72", "O1–C(l) 4.79"], "structure_Å": "O1 0.00 0.00 1.15; Si(s) 0.75 -0.86 -0.03; Co(s) -0.33 1.45 0.00; C(l) 2.99 -1.64 1.73; C(l) -3.26 -1.68 1.74; C(l) -0.17 -4.75 1.76"}, "notes_on_the_results": {"doubts": ["O* has a moment, but r²SCAN+rVV10 would make the whole slab a magnet. So that method ran without spin, and its energy includes rev-vdW-DF2's change with spin, of -0.01 eV."]}, "run_times": ["a search for a fragment's layers with the learned potential PET-MAD (132 atoms): 5,881 s on 16 vCPUs (AMD EPYC).", "anneals by molecular dynamics, and relaxations with a learned potential, and not DFT (104 atoms): 109 s on one shared H100.", "relaxations with a learned potential, and not DFT, 2 runs (104 to 105 atoms): 1 to 2 s each on one shared H100.", "rev-vdW-DF2 relaxation of a slab in our DFT code, 9 runs (104 to 105 atoms): 77 to 413 s each on 16 vCPUs (AMD EPYC, Intel Xeon).", "rev-vdW-DF2 single point on a slab in our DFT code, with a search for lower electronic states, 5 runs (104 to 105 atoms): 27 to 1,354 s each on 16 vCPUs (AMD EPYC, Intel Xeon).", "a search for a fragment's poses with the learned potential PET-MAD (97 atoms): 81 s on 16 vCPUs (AMD EPYC).", "a search for a fragment's poses among spectators with the learned potential PET-MAD (105 atoms): 268 s on 16 vCPUs (AMD EPYC).", "r²SCAN+rVV10 single point on a slab in our DFT code, with a search for lower electronic states, 2 runs (104 to 105 atoms): 168 to 170 s each on 16 vCPUs (AMD EPYC).", "optB88-vdW single point on a slab in our DFT code, with a search for lower electronic states (104 atoms): 94 s on 16 vCPUs (Intel Xeon).", "RPBE single point on a slab in our DFT code, with a search for lower electronic states (104 atoms): 46 s on 16 vCPUs (AMD EPYC).", "rev-vdW-DF2 force constants of an adsorbate by finite differences in our DFT code (105 atoms): 232 s on 16 vCPUs (Intel Xeon).", "optB88-vdW single point on a slab in our DFT code, with a search for lower electronic states (105 atoms): 1,352 s on 32 vCPUs (Intel Xeon).", "RPBE single point on a slab in our DFT code, with a search for lower electronic states (105 atoms): 469 s on 32 vCPUs (AMD EPYC)."]}